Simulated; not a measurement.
{"material": "amorphous SiO₂/largely crystalline HfO₂ with an oxide layer of C", "family": "dipole layers between amorphous silica and largely crystalline hafnia", "design": {"dopant": "C", "codopant": null, "share": 50}, "added_cations_1e14_per_cm2": {"C": 7.26}, "method": "Learned potentials made this structure. NEP89 quenched the two films, and PET-MAD relaxed them, and then, with every mass set to 25 u, melted the middle of the stack at 5000 K, held it at 3200 K for 4.5 ps, cooled it to 1400 K in 9 ps and then to 100 K, and relaxed it. r²SCAN at 500 eV (PAW, Γ point, dipole correction) then relaxed it for up to 12 steps, towards 0.12 eV/Å. Atoms tagged 0 stayed where the potentials put them, and those tagged 2 moved as one body. The undoped stacks' and crystalline oxides' values were calculated beforehand in the DFT code, with the same PAW files. A threshold shift is the vacuum step of a blank, which is the same stack with a layer of HfO₂, less this stack's. In trials with C alone, no chain of bonds joined the silica to the hafnia in 12 of 16 cells. The shift of such a cell is that of two separate faces with the oxide between them, and not of a bonded gate stack. About half of the carbon was free CO₂.", "check_against_measurements": "This method missed its check: for six elements, differences between mean shifts were 0.32 V off, where 0.25 was allowed and predicting no change gives 0.44. That supports a large change's direction, and not its size. The other quantities are unchecked. No measured shift was compared for C.", "limits": "There is no silicon channel, gate metal or fixed charge, and the layer was put at the interface by hand. The potentials have no explicit long-range electrostatics. PET-MAD's energies favour large dipoles more than r²SCAN's do, so it probably exaggerates differences between layers. The slab's free faces can set its gap. The melt's height is fixed by an assumed volume for each oxide, which the added thickness mostly repeats.", "note": "This is one small glass. Its step scatters from glass to glass by 0.6 to 1.2 V, depending on the layer, so only the mean of many is a prediction. A state's shares are as the DFT code divides it among the atoms, and another division would give other shares.", "zero_of_the_shifts": "The blank only adds HfO₂ to HfO₂, which should shift nothing, yet its vacuum step lies 0.26 ± 0.05 V from that of the stack with no layer, for an unknown cause. So the zero of these shifts is unsure by about that much, and those from the blank were mostly more negative than the measured ones.", "r2SCAN": {"vacuum_step_hafnia_less_silica_eV": -0.032, "slab_gap_eV": 3.447, "highest_filled_state_shares": {"Si": 0.0, "O": 0.95, "Hf": 0.05, "C": 0.0}, "lowest_empty_state_shares": {"Si": 0.42, "O": 0.57, "Hf": 0.0, "C": 0.01}, "threshold_shift_V": -1.809, "largest_force_left_eV_per_angstrom": 1.833, "dopants": {"C": {"effective_coordination_number": 2.22, "oxygen_bond_angstrom": 1.198, "share_of_its_oxygens_on_Si": 0.11, "share_of_its_oxygens_on_Hf": 0.28}}, "Si_O_Si_bridges": 47, "oxygens_on_one_Si": 2, "O_O_bonds": 0}, "structure_from_the_learned_potentials": {"cell_angstrom": [10.5, 10.5, 30.0], "elements": "Si O O O O Si Si O O O Si O Si O O Si Si O Si Si O O O O O O O Si O O Si O O O O O O O Si O Si Si O O Si O Si O O O O Si O O O O Si O O O Si O O Si O O Si O O Si Si Si O O O O Hf O O Hf Hf O O O O O Hf O O O O O Hf O O O Hf O O O O O O Hf O O Hf Hf Hf O O O O O Hf O O Hf Hf Hf O O Hf O O Hf O O O O Hf Hf O O Hf O Hf O Hf Hf O Hf Hf O O O O C O O C O C O C C O O O O O C O O C C O O", "tags": "111110100100100011010101010011010011110010011010100100100001111001011011112111211211121112121122212211112122121221111112222221212122112222122222111111111111111111111111", "positions_angstrom": [[8.376, 3.156, 13.589], [6.863, 8.424, 12.334], [2.025, 8.587, 11.159], [7.594, 8.794, 14.983], [8.513, 4.678, 12.998], [1.683, 9.349, 5.787], [9.453, 5.922, 9.458], [3.358, 4.165, 8.383], [4.925, 0.256, 5.545], [8.625, 10.146, 12.946], [9.61, 0.079, 5.972], [5.833, 0.377, 8.012], [3.27, 2.214, 11.37], [0.012, 7.313, 8.664], [5.95, 8.423, 5.215], [5.747, 9.278, 8.281], [8.454, 2.704, 9.821], [2.287, 3.448, 11.852], [7.364, 8.308, 6.059], [6.19, 1.945, 11.77], [2.105, 6.207, 7.631], [0.422, 5.364, 12.543], [8.967, 1.576, 5.793], [2.361, 6.111, 15.098], [4.511, 8.769, 7.336], [5.792, 8.96, 9.84], [7.072, 8.589, 7.643], [4.584, 9.181, 5.742], [9.176, 1.521, 10.762], [1.485, 5.13, 10.056], [1.116, 0.447, 8.092], [0.93, 3.328, 15.677], [8.209, 4.13, 6.484], [3.106, 8.949, 5.064], [9.034, 7.336, 13.312], [2.803, 6.172, 12.094], [4.71, 2.553, 12.015], [5.779, 7.937, 19.061], [8.014, 2.541, 6.716], [8.266, 6.064, 8.384], [8.055, 8.675, 13.4], [0.682, 6.831, 7.259], [0.907, 7.991, 6.181], [0.398, 0.009, 12.067], [5.758, 9.202, 11.436], [1.533, 2.036, 8.077], [9.532, 0.826, 12.227], [8.243, 2.182, 8.287], [9.273, 4.173, 9.771], [2.145, 10.183, 7.099], [6.48, 2.259, 6.308], [1.662, 10.172, 11.139], [10.131, 0.107, 7.529], [10.202, 5.732, 6.603], [7.032, 2.407, 13.094], [7.892, 6.78, 5.89], [8.597, 5.654, 6.834], [3.987, 2.076, 7.117], [8.492, 9.428, 5.652], [9.194, 6.464, 10.943], [1.749, 4.983, 11.686], [3.518, 6.695, 9.735], [6.949, 2.678, 10.515], [5.31, 1.259, 6.749], [0.48, 10.253, 5.093], [2.786, 0.703, 11.746], [3.064, 2.584, 8.315], [1.295, 10.475, 9.608], [4.422, 8.337, 11.819], [2.675, 5.5, 8.95], [3.214, 7.47, 11.164], [9.402, 5.966, 12.479], [2.012, 0.266, 19.259], [0.349, 5.85, 21.157], [2.031, 9.264, 23.122], [8.961, 0.271, 19.218], [7.329, 9.335, 19.533], [4.651, 5.233, 16.496], [9.029, 9.264, 23.121], [3.626, 9.437, 19.548], [2.211, 6.606, 20.709], [3.781, 8.938, 24.935], [3.899, 7.928, 20.917], [8.702, 5.353, 19.168], [0.173, 10.455, 21.28], [2.026, 1.291, 22.921], [3.855, 4.051, 19.622], [2.25, 3.084, 19.232], [3.844, 5.344, 21.291], [5.53, 4.012, 23.121], [7.466, 2.638, 20.651], [9.031, 4.016, 23.124], [5.612, 6.776, 20.832], [6.022, 5.553, 11.117], [3.78, 1.245, 24.875], [0.279, 6.497, 24.885], [3.782, 10.377, 23.404], [5.59, 5.453, 19.165], [7.28, 6.496, 24.88], [2.031, 4.016, 23.119], [9.579, 2.128, 13.233], [7.261, 0.102, 21.241], [5.492, 10.463, 19.345], [5.504, 1.454, 20.75], [0.283, 3.686, 24.934], [7.288, 7.901, 21.021], [5.53, 7.792, 24.511], [0.279, 10.379, 23.405], [7.166, 4.16, 19.381], [7.279, 3.686, 24.936], [9.283, 8.209, 19.557], [0.279, 8.94, 24.934], [9.028, 1.292, 22.924], [3.766, 0.2, 21.246], [4.636, 6.925, 17.751], [7.544, 3.545, 17.307], [1.753, 8.194, 14.287], [9.076, 1.466, 20.876], [8.974, 6.54, 20.692], [9.029, 7.792, 24.511], [9.031, 6.543, 22.927], [3.781, 6.496, 24.883], [5.529, 2.54, 24.51], [5.528, 1.291, 22.924], [0.28, 1.246, 24.877], [2.04, 1.758, 20.714], [7.278, 8.937, 24.935], [1.622, 8.281, 19.863], [5.528, 6.539, 22.927], [4.919, 10.331, 14.513], [9.03, 2.541, 24.51], [2.029, 7.793, 24.514], [5.438, 2.862, 19.197], [7.198, 5.315, 21.246], [0.28, 5.131, 23.412], [5.531, 9.262, 23.119], [3.781, 5.13, 23.409], [7.281, 1.245, 24.881], [0.242, 9.661, 19.477], [7.281, 5.128, 23.409], [2.029, 6.543, 22.93], [2.03, 2.541, 24.506], [7.281, 10.379, 23.407], [3.78, 3.687, 24.934], [6.42, 4.211, 15.473], [3.537, 8.506, 17.758], [2.757, 0.474, 15.056], [7.032, 8.522, 16.205], [8.392, 3.266, 15.271], [9.883, 7.355, 16.109], [3.838, 0.159, 14.793], [3.5, 2.081, 9.779], [5.033, 4.108, 16.11], [0.259, 9.211, 17.178], [2.066, 7.145, 14.672], [0.761, 4.14, 16.489], [3.851, 2.697, 21.175], [0.181, 2.533, 20.857], [5.974, 0.317, 11.644], [3.083, 5.966, 18.935], [5.445, 5.608, 13.359], [10.302, 8.279, 16.642], [7.543, 9.106, 17.195], [6.075, 7.696, 16.242], [5.731, 5.58, 12.24], [7.431, 3.664, 16.08], [0.568, 4.967, 17.277], [4.552, 3.024, 16.082]]}, "structure_after_r2SCAN": {"cell_angstrom": [10.5, 10.5, 30.0], "elements": "Si O O O O Si Si O O O Si O Si O O Si Si O Si Si O O O O O O O Si O O Si O O O O O O O Si O Si Si O O Si O Si O O O O Si O O O O Si O O O Si O O Si O O Si O O Si Si Si O O O O Hf O O Hf Hf O O O O O Hf O O O O O Hf O O O Hf O O O O O O Hf O O Hf Hf Hf O O O O O Hf O O Hf Hf Hf O O Hf O O Hf O O O O Hf Hf O O Hf O Hf O Hf Hf O Hf Hf O O O O C O O C O C O C C O O O O O C O O C C O O", "tags": "111110100100100011010101010011010011110010011010100100100001111001011011112111211211121112121122212211112122121221111112222221212122112222122222111111111111111111111111", "positions_angstrom": [[8.519, 3.147, 13.465], [6.983, 8.37, 12.261], [2.157, 8.566, 11.137], [8.046, 9.142, 14.706], [8.566, 4.668, 12.856], [1.683, 9.349, 5.787], [9.495, 5.93, 9.415], [3.358, 4.165, 8.383], [4.925, 0.256, 5.545], [8.775, 10.123, 12.475], [9.61, 0.079, 5.972], [5.833, 0.377, 8.012], [3.412, 2.191, 11.342], [0.012, 7.313, 8.664], [5.95, 8.423, 5.215], [5.747, 9.278, 8.281], [8.603, 2.705, 9.775], [2.408, 3.413, 11.809], [7.364, 8.308, 6.059], [6.326, 1.896, 11.825], [2.105, 6.207, 7.631], [0.497, 5.29, 12.513], [8.967, 1.576, 5.793], [3.723, 7.038, 15.208], [4.511, 8.769, 7.336], [5.782, 8.974, 9.838], [7.072, 8.589, 7.643], [4.584, 9.181, 5.742], [9.496, 1.521, 10.507], [1.518, 5.131, 10.065], [1.116, 0.447, 8.092], [2.023, 3.623, 14.965], [8.209, 4.13, 6.484], [3.106, 8.949, 5.064], [9.201, 7.342, 13.21], [2.894, 6.131, 12.089], [4.855, 2.553, 11.956], [6.119, 8.464, 18.68], [8.014, 2.541, 6.716], [8.266, 6.064, 8.384], [8.29, 8.719, 13.147], [0.682, 6.831, 7.259], [0.907, 7.991, 6.181], [0.632, 0.074, 12.056], [5.836, 9.168, 11.441], [1.533, 2.036, 8.077], [9.739, 0.844, 11.986], [8.243, 2.182, 8.287], [9.371, 4.189, 9.685], [2.145, 10.183, 7.099], [6.48, 2.259, 6.308], [1.842, 10.158, 11.101], [10.131, 0.107, 7.529], [10.202, 5.732, 6.603], [7.13, 2.376, 13.162], [7.892, 6.78, 5.89], [8.597, 5.654, 6.834], [3.987, 2.076, 7.117], [8.492, 9.428, 5.652], [9.273, 6.461, 10.896], [1.841, 4.94, 11.681], [3.577, 6.663, 9.717], [7.184, 2.589, 10.61], [5.31, 1.259, 6.749], [0.48, 10.253, 5.093], [3.009, 0.648, 11.686], [3.064, 2.584, 8.315], [1.395, 10.44, 9.583], [4.534, 8.256, 11.845], [2.675, 5.5, 8.95], [3.316, 7.422, 11.16], [9.5, 5.94, 12.415], [2.679, 0.686, 18.783], [0.974, 6.286, 20.706], [2.681, 9.716, 22.656], [9.595, 0.712, 18.752], [7.964, 9.819, 19.092], [5.087, 5.121, 16.568], [9.679, 9.716, 22.655], [4.335, 9.829, 19.113], [2.821, 7.065, 20.303], [4.431, 9.389, 24.469], [4.471, 8.386, 20.577], [9.312, 5.86, 18.688], [0.821, 10.898, 20.802], [2.676, 1.743, 22.455], [4.494, 4.497, 19.114], [2.932, 3.478, 18.698], [4.47, 5.788, 20.813], [6.18, 4.464, 22.655], [8.115, 3.095, 20.28], [9.681, 4.468, 22.658], [6.19, 7.246, 20.398], [6.012, 5.458, 11.251], [4.43, 1.697, 24.409], [0.929, 6.949, 24.42], [4.432, 10.828, 22.938], [6.249, 5.965, 18.747], [7.93, 6.948, 24.414], [2.681, 4.467, 22.653], [9.687, 2.146, 12.964], [7.914, 0.554, 20.782], [6.166, 10.966, 18.869], [6.16, 1.927, 20.297], [0.933, 4.138, 24.468], [7.896, 8.346, 20.482], [6.18, 8.243, 24.045], [0.929, 10.83, 22.939], [7.804, 4.65, 19.055], [7.929, 4.138, 24.47], [9.947, 8.669, 19.102], [0.929, 9.391, 24.468], [9.678, 1.744, 22.458], [4.427, 0.649, 20.76], [5.11, 7.306, 17.328], [8.322, 3.751, 17.152], [2.513, 8.8, 14.231], [9.738, 1.919, 20.411], [9.617, 7.014, 20.224], [9.679, 8.244, 24.046], [9.681, 6.995, 22.461], [4.431, 6.947, 24.417], [6.179, 2.992, 24.044], [6.178, 1.743, 22.458], [0.93, 1.697, 24.411], [2.703, 2.181, 20.216], [7.928, 9.389, 24.469], [2.247, 8.709, 19.396], [6.178, 6.991, 22.461], [5.205, 10.541, 14.753], [9.68, 2.992, 24.044], [2.679, 8.245, 24.049], [6.124, 3.352, 18.767], [7.85, 5.798, 20.816], [0.93, 5.582, 22.946], [6.181, 9.714, 22.653], [4.431, 5.581, 22.944], [7.931, 1.696, 24.416], [0.913, 10.118, 18.999], [7.93, 5.579, 22.943], [2.679, 6.995, 22.464], [2.68, 2.992, 24.041], [7.931, 10.83, 22.942], [4.43, 4.138, 24.469], [7.02, 4.43, 15.434], [4.077, 8.938, 17.269], [3.214, 0.899, 15.583], [7.551, 8.774, 15.903], [8.855, 3.251, 15.081], [10.366, 7.577, 15.979], [4.213, 0.477, 15.187], [3.568, 2.069, 9.743], [5.58, 4.108, 16.039], [0.762, 9.596, 16.684], [3.117, 7.938, 14.731], [1.674, 4.366, 15.789], [4.49, 3.152, 20.68], [0.847, 2.975, 20.358], [6.052, 0.275, 11.699], [3.651, 6.415, 18.5], [5.567, 5.697, 13.515], [10.786, 8.576, 16.356], [8.032, 9.378, 16.886], [6.669, 7.865, 15.915], [5.793, 5.574, 12.387], [8.042, 3.818, 15.957], [1.31, 5.132, 16.576], [5.244, 2.992, 15.845]]}, "run_times": ["melt and quench of 2 cells with the learned potential PET-MAD, 64 runs (168 atoms): 2,936 to 5,599 s each on 4 vCPUs (AMD EPYC).", "r²SCAN relaxation, 125 runs (168 atoms): 223 to 1,000 s each on 16 vCPUs (AMD EPYC, Intel Xeon).", "HSE06 single point, 3 runs (168 atoms): 396 to 629 s each on 16 vCPUs (AMD EPYC).", "r²SCAN relaxation (168 atoms): 431 s on 16 vCPUs (AMD EPYC)."]}